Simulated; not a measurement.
{"formula": "NbWMo", "space_group": "C2/m", "property": "electric field gradients and quadrupole couplings", "method": {"name": "r²SCAN", "program": "dft", "known_error": "In our tests on 74 crystals, 83 quadrupole couplings of various elements lay typically 10% from the measured ones, and within 25% four times in five, though small ones can be far off."}, "notes": ["The gradients are for atoms at rest. Vzz is the tensor's principal value of largest size. A coupling is the size of eQVzz/h, for the isotope's tabulated quadrupole moment Q (Stone, IAEA, INDC(NDS)-0833, 2021).", "Spin–orbit coupling is left out, which can move the gradients at and beside W. In our tests it moved some heavy elements' by next to nothing, and Bi's in Bi₂Se₃ by over half.", "We haven't compared a gradient at W with measurement, so the known error doesn't cover it."], "caution": "Some of these results are doubtful; see the notes after them.", "values": {"sites": {"Nb": {"Vzz_1e21_V_per_m2": 1.83, "asymmetry": 0.57, "Vzz_axis": "towards a neighbouring Mo", "isotope": "93Nb", "quadrupole_coupling_size_MHz": 14.2, "highest_NQR_line_MHz": 2.3}, "W": {"Vzz_1e21_V_per_m2": -4.09, "asymmetry": 0.66}, "Mo": {"Vzz_1e21_V_per_m2": 0.23, "asymmetry": 0.41, "isotope": "95Mo", "quadrupole_coupling_size_MHz": 0.121, "highest_NQR_line_MHz": 0.035}}}, "structure": {"cell": {"a": 9.599, "b": 4.521, "c": 5.559, "beta": 125.28}, "sites": [["Nb", "4i", 0.1683, 0, 0.0822], ["W", "4i", 0.1643, 0, 0.5772], ["Mo", "4i", 0.4968, 0, 0.7463]], "relaxed_in": "r²SCAN", "starting_structure": "a calculated one from the Alexandria database"}, "ground_state": {"method": "r²SCAN", "program": "dft", "energy_above_hull_meV_per_atom": 37, "magnetic_order": "none"}, "notes_on_the_results": {"notes": ["By Löwdin's projections, Nb's d orbitals hold 4.34 electrons, and dxy + dx²−y² − (dxz + dyz)/2 − dz² is 0.00, with z along the axis of Vzz. These counts move charge from anions to cations, so they compare only between sites with like neighbours, and to about 0.03 electron. A positive imbalance makes Vzz more positive, but uneven p orbitals, which aren't counted, often outweigh it.", "At W and Mo, a coarser mesh of k-points may change the gradient by up to a quarter, or by 0.04 × 10²¹ V/m² where it is small.", "The remaining notes are on the crystal's structure and ground state.", "Another structure of this formula, one from Alexandria in space group I4mm, lies 23 meV per atom below the crystal."]}, "run_times": {"this_property": ["r²SCAN single point with electric field gradients, 2 runs (6 atoms): 13 s (1,944 k-points) and 19 s (3,888 k-points) on 16 vCPUs (Intel Xeon).", "r²SCAN single point (6 atoms, 972 k-points): 54 s on 4 vCPUs (Intel Xeon).", "Together these used 12 vCPU-minutes."]}}